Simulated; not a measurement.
{"formula": "K2TlCaBr5", "space_group": "Cmc2_1", "property": "relaxed structure and formation energy", "method": {"name": "r²SCAN+rVV10", "program": "our DFT code"}, "notes": ["A learned potential took the relaxation's first steps, and DFT finished it. No distortion of lower symmetry was looked for, except any that an order of spins or orbitals brings, so the crystal may be unstable against one.", "The values with spin–orbit coupling rest on a further run, with no atom moved. All the others leave it out. In our tests on six compounds, our DFT code and VASP differed by 0.01 eV per atom on average in the coupling's effect on the formation energy.", "The hull is built from a list of measured and predicted phases of these elements, in the same method. Most of those were relaxed by a learned potential and then loosely by DFT, which in a few left the potential's cell as it was.", "Without spin–orbit coupling, which lowers free atoms of Tl, Pb, Bi and Po, the cohesive energy is too high.", "A label such as K1 counts that element's sites, in the structure's order.", "The formation energy is relative to bcc K, hcp Tl, fcc Ca and solid Br₂.", "Our list of phases has no other structure of this formula, so none was compared.", "Without spin–orbit coupling, the gap in r²SCAN+rVV10 of a halide of Tl or Pb is typically about 10% too narrow.", "With spin–orbit coupling a gap in r²SCAN+rVV10 is usually too narrow, so it needn't be nearer the real one than the gap without."], "caution": "Some of these results are doubtful; see the notes after them.", "values": {"formation_energy_eV_per_atom": -1.812, "energy_above_hull_meV_per_atom": 65, "cohesive_energy_eV_per_atom": 3.35, "band_gap_eV": 3.19, "gap_is_direct": true, "least_direct_gap_eV": 3.19, "density_g_per_cm3": 3.76, "volume_Å3_per_atom": 35.47, "magnetic_order": "none", "formation_energy_with_spin_orbit_eV_per_atom": -1.792, "band_gap_with_spin_orbit_eV": 3.01, "least_direct_gap_with_spin_orbit_eV": 3.01, "dimensions_of_bonding": 3, "is_polar": true, "nearest_neighbours_Å": {"Ca–Br": 2.84, "Tl–Br": 3.14, "K–Br": 3.17}, "neighbours": {"K1": "6 Br at 3.17 to 3.37 Å [KBr₆ octahedron, angles 72 to 113°]", "K2": "8 Br at 3.28 to 3.86 Å", "Tl": "5 Br at 3.14 to 3.36 Å", "Ca": "6 Br at 2.84 to 2.94 Å [CaBr₆ octahedron, angles 85 to 95°]", "Br1": "1 Ca at 2.84 Å, 2 Tl at 3.15 Å and 2 K at 3.36 and 3.37 Å", "Br2": "2 Ca at 2.94 Å (95° apart) and 3 K (1 at 3.31 and 2 at 3.86 Å)", "Br3": "2 Ca at 2.93 Å, 1 Tl at 3.22 Å and 1 K at 3.28 Å", "Br4": "1 Ca at 2.88 Å, 4 K (2 at 3.30 and 2 at 3.63 Å) and 1 Tl at 3.36 Å", "Br5": "1 Tl at 3.14 Å and 4 K (2 at 3.17 and 2 at 3.28 Å)"}, "lowest_mixture_of_other_formulas": [{"formula": "KCaBr3", "space_group": "Cmcm", "share_of_atoms": 0.556, "formation_energy_eV_per_atom": -2.205, "structure_is_from": "the Materials Project"}, {"formula": "KBr", "space_group": "Fm-3m", "share_of_atoms": 0.222, "formation_energy_eV_per_atom": -1.979, "structure_is_from": "the Materials Project"}, {"formula": "TlBr", "space_group": "Pm-3m", "share_of_atoms": 0.222, "formation_energy_eV_per_atom": -0.954, "structure_is_from": "the Materials Project"}], "energy_above_that_mixture_meV_per_atom": 65}, "structure": {"cell": {"a": 4.326, "b": 19.318, "c": 15.279}, "sites": [["K", "4a", 0, 0.0665, 0], ["K", "4a", 0, 0.1335, 0.3418], ["Tl", "4a", 0, 0.4415, 0.1976], ["Ca", "4a", 0, 0.2454, 0.6], ["Br", "4a", 0, 0.102, 0.558], ["Br", "4a", 0, 0.2363, 0.9715], ["Br", "4a", 0, 0.2765, 0.2262], ["Br", "4a", 0, 0.3885, 0.6526], ["Br", "4a", 0, 0.4896, 0.8834]], "relaxed_in": "r²SCAN+rVV10", "before_relaxation": {"source": "a calculated one from the Alexandria database", "space_group": "Cmc2_1", "cell": {"a": 4.458, "b": 18.909, "c": 16.885}, "sites": [["K", "4a", 0, 0.0534, 0], ["K", "4a", 0, 0.1535, 0.3944], ["Tl", "4a", 0, 0.4418, 0.2193], ["Ca", "4a", 0, 0.2568, 0.6208], ["Br", "4a", 0, 0.106, 0.5919], ["Br", "4a", 0, 0.2345, 0.9992], ["Br", "4a", 0, 0.2589, 0.2345], ["Br", "4a", 0, 0.4066, 0.6337], ["Br", "4a", 0, 0.4733, 0.8888]]}}, "notes_on_the_results": {"notes": ["The crystal's relaxation moved far from the starting structure.", "Through its 5 Br, Tl shares edges with 2 Ca, and corners with 2 Tl (Tl–Br–Tl 87°) and 1 Ca. Through its 6 Br, Ca shares edges with 2 Tl and 2 Ca, and a corner with 1 Tl. That count leaves out K.", "No moments survive from a start with parallel spins.", "The band gap is direct, at the zone-boundary point k = (0.5, 0.5, 0). The valence bands are as high at a point near k = (0.47, 1, 0), to within 0.01 eV. Here k is in the reciprocal axes of the conventional cell."], "on_the_method": {"known_error": "On compounds with a large volume per atom in our tests, it missed measured formation enthalpies by 0.06 eV per atom and volumes by 1.7% on average. Its competing phases and elements may have used any of our builds. Put on one zero, their energies agreed within 0.13 meV per atom in nine of ten, but about one magnetic run in fifty ended in another state."}}, "run_times": {"relaxation_and_ground_state": ["The learned potential PET-MAD, first guess at the structure, which DFT may not use (18 atoms): 15 s on 4 vCPUs (Intel Xeon).", "Our DFT code, r²SCAN+rVV10 single point, 2 runs (18 atoms): 17 s (10 k-points) and 53 s (20 k-points, spin-polarised) on 4 vCPUs (Intel Xeon).", "Our DFT code, r²SCAN+rVV10 relaxation, 3 runs (18 atoms): from 9 s (20 k-points, 2 steps) to 28 s (20 k-points, 12 steps) on 16 vCPUs (Intel Xeon), summing to 50 s.", "Our DFT code, r²SCAN+rVV10 single point with band energies, 2 runs (18 atoms, 20 k-points): 15 s (bands at 30 k-points) and 16 s (bands at 13 k-points) on 16 vCPUs (Intel Xeon).", "Our DFT code, r²SCAN+rVV10+SOC single point with band energies, 2 runs (18 atoms, 10 k-points): 22 s (with a search for the band edges over many further k-points) and 41 s (bands at 11 k-points) on 16 vCPUs (Intel Xeon).", "Together these used 44 vCPU-minutes."]}}